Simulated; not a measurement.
{"formula": "SnGe2Br6", "space_group": "P-3m1", "property": "relaxed structure and formation energy", "method": {"name": "r²SCAN+rVV10", "program": "dft", "known_error": "On layered crystals in our tests, it missed measured formation enthalpies by 0.08 eV per atom and volumes by 1.9% on average. Its competing phases and elements may have used any of our builds. Put on one zero, their energies agreed within 0.13 meV per atom in nine of ten, but about one magnetic run in fifty ended in another state."}, "notes": ["The values with spin–orbit coupling rest on a further run, with no atom moved. All the others leave it out.", "The hull is built from a list of measured and predicted phases of these elements, in the same method. Most of those were relaxed by a learned potential and then loosely by DFT, which in a few left the potential's cell as it was.", "A label such as Br1 counts that element's sites, in the structure's order.", "Through its 6 Br, Sn shares edges with 6 Sn. Through its 6 Br, Ge shares edges with 6 Ge.", "Our list of phases has no other structure of this formula, so none was compared.", "The gap of a halide in r²SCAN+rVV10 is typically 25 to 35% too narrow, by our tests."], "values": {"formation_energy_eV_per_atom": -0.615, "energy_above_hull_meV_per_atom": 38, "cohesive_energy_eV_per_atom": 2.89, "band_gap_eV": 2.09, "gap_is_direct": false, "least_direct_gap_eV": 2.12, "density_g_per_cm3": 4.47, "volume_Å3_per_atom": 30.66, "magnetic_order": "none", "formation_energy_with_spin_orbit_eV_per_atom": -0.608, "band_gap_with_spin_orbit_eV": 2.06, "least_direct_gap_with_spin_orbit_eV": 2.08, "dimensions_of_bonding": 2, "is_polar": false, "nearest_neighbours_Å": {"Ge–Br": 2.83, "Sn–Br": 2.97}, "neighbours": {"Sn": "6 Br at 2.97 Å [SnBr₆ octahedron, angles 87 to 93°]", "Ge": "6 Br at 2.83 Å [GeBr₆ octahedron]", "Br1": "3 Ge at 2.83 Å", "Br2": "3 Sn at 2.97 Å", "Br3": "3 Ge at 2.83 Å"}, "lowest_mixture_of_other_formulas": [{"formula": "GeBr2", "space_group": "P2_1/c", "share_of_atoms": 0.667, "formation_energy_eV_per_atom": -0.563, "structure_is_from": "the Materials Project"}, {"formula": "SnBr2", "space_group": "Pnma", "share_of_atoms": 0.333, "formation_energy_eV_per_atom": -0.832, "structure_is_from": "the Materials Project"}], "energy_above_that_mixture_meV_per_atom": 38}, "structure": {"cell": {"a": 4.076, "c": 19.178}, "sites": [["Sn", "1a", 0, 0, 0], ["Ge", "2d", "1/3", "2/3", 0.3374], ["Br", "2c", 0, 0, 0.2556], ["Br", "2d", "1/3", "2/3", 0.0942], ["Br", "2d", "1/3", "2/3", 0.5808]], "relaxed_in": "r²SCAN+rVV10", "before_relaxation": {"source": "a calculated one from the Open Quantum Materials Database", "space_group": "P-3m1", "cell": {"a": 4.166, "c": 21.518}, "sites": [["Sn", "1a", 0, 0, 0], ["Ge", "2d", "1/3", "2/3", 0.3318], ["Br", "2c", 0, 0, 0.2593], ["Br", "2d", "1/3", "2/3", 0.0829], ["Br", "2d", "1/3", "2/3", 0.5959]]}}, "notes_on_the_results": {"notes": ["DFT reaches this structure both by itself and after a learned potential has taken the relaxation's first steps. No distortion of lower symmetry was looked for, except any that an order of spins or orbitals brings, so the crystal may be unstable against one.", "The strongest bonds, judged by their lengths, form layers, and the shortest contact between those is Br–Br at 3.89 Å.", "The formation energy is relative to grey Sn, diamond Ge and solid Br₂.", "No moments survive from a start with parallel spins.", "The band gap is indirect, from a point near k = (0.07, 0.07, 0.5) to A. At their nearest, the two edges' k-points lie 0.21 Å⁻¹ apart. The least direct gap lies at A. Here k is in the reciprocal axes of the conventional cell."]}, "run_times": {"relaxation_and_ground_state": ["The learned potential PET-MAD, first guess at the structure, which DFT may not use (9 atoms): 9 s on 4 vCPUs (AMD EPYC).", "r²SCAN+rVV10 single point, 3 runs (9 atoms): from 5 s (25 k-points) to 8 s (36 k-points, spin-polarised) on 4 vCPUs (Intel Xeon), summing to 20 s.", "r²SCAN+rVV10 relaxation, 3 runs (9 atoms): from 5 s (25 k-points, 2 steps) to 21 s (36 k-points, 7 steps) on 4 vCPUs (Intel Xeon), summing to 44 s.", "r²SCAN+rVV10 relaxation (9 atoms, 162 k-points, 2 steps): 10 s on 16 vCPUs (Intel Xeon).", "r²SCAN+rVV10 single point with band energies, 3 runs (9 atoms, 36 k-points): from 7 s (bands at 19 k-points) to 15 s (bands at 51 k-points) on 4 vCPUs (Intel Xeon), summing to 30 s.", "r²SCAN+rVV10+SOC single point with band energies (9 atoms, 25 k-points, bands at 9 k-points): 7 s on 16 vCPUs (Intel Xeon).", "Together these used 11 vCPU-minutes."]}}